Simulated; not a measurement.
{"formula": "K4Cu3CdF12", "space_group": "Im-3m", "property": "electric field gradients and quadrupole couplings", "method": {"name": "r²SCAN+U (U = 3 eV on Cu)", "program": "dft", "known_error": "In our tests on 74 crystals, none a known magnet or with a U, 83 quadrupole couplings lay typically 10% from the measured ones, but small ones can be far off, and in four salts with nearly degenerate d orbitals Fe's Mössbauer splittings were mostly 1.6 to 3 times too large."}, "notes": ["The gradients are for atoms at rest. Vzz is the tensor's principal value of largest size. A coupling is the size of eQVzz/h, for the isotope's tabulated quadrupole moment Q (Stone, IAEA, INDC(NDS)-0833, 2021). A site's number counts its element's sites in the structure's order.", "The gradients are those of the magnetic state, whose order, uneven filling of the orbitals or slight distortion can give a site a gradient or an asymmetry that the structure's symmetry forbids. Where it makes a site's atoms differ, the largest is given. An NQR line leaves out the hyperfine field of that order, which would split it.", "The remaining notes are on the crystal's structure and ground state.", "In our tests on five chlorides and bromides, the gap in r²SCAN with a U was up to 1.5 eV too narrow. We have tested no fluoride, whose gap may be several eV too narrow.", "r²SCAN+U can choose the wrong magnetic order, or give one to a crystal that really has none."], "caution": "The crystal's structure or ground state is in some doubt; see the notes after the results.", "values": {"sites": {"K": {"Vzz_1e21_V_per_m2": 1.44, "asymmetry": 0.01, "isotope": "39K", "quadrupole_coupling_size_MHz": 2.1, "highest_NQR_line_MHz": 1.05}, "Cu": {"Vzz_1e21_V_per_m2": 32.5, "asymmetry": 0.05, "Vzz_axis": "along ⟨100⟩ (towards a neighbouring F)", "isotope": "63Cu", "quadrupole_coupling_size_MHz": 173, "highest_NQR_line_MHz": 86.5}, "Cd": {"Vzz_1e21_V_per_m2": 0.028, "asymmetry": 0.0}, "F1": {"Vzz_1e21_V_per_m2": 8.78, "asymmetry": 0.0}, "F2": {"Vzz_1e21_V_per_m2": 11.3, "asymmetry": 0.0}}}, "structure": {"cell": {"a": 8.225}, "sites": [["K", "8c", 0.25, 0.25, 0.25], ["Cu", "6b", 0, 0.5, 0.5], ["Cd", "2a", 0, 0, 0], ["F", "12d", 0.25, 0, 0.5], ["F", "12e", 0.2663, 0, 0]], "relaxed_in": "r²SCAN+U (U = 3 eV on Cu)", "starting_structure": "a calculated one from the Alexandria database"}, "ground_state": {"method": "r²SCAN+U", "program": "dft", "energy_above_hull_meV_per_atom": 30, "magnetic_order": "antiferromagnetic", "kind_of_order_is_decided_in_this_method": false}, "notes_on_the_results": {"notes": ["Among the atoms of Cu, Vzz lies along 3 different directions.", "By Löwdin's projections, Cu's d orbitals hold 9.13 electrons, and dxy + dx²−y² − (dxz + dyz)/2 − dz² is +0.82, with z along the axis of Vzz. These counts move charge from anions to cations, so they compare only between sites with like neighbours, and to about 0.03 electron. A positive imbalance makes Vzz more positive, but uneven p orbitals, which aren't counted, often outweigh it.", "The remaining notes are on the crystal's structure and ground state.", "The magnetic order is undecided, since the lowest states are too close to rank with confidence.", "The electrons with a U may settle in several states, and this is the lowest that a search found in this cell."]}, "run_times": {"this_property": ["r²SCAN+U single point with electric field gradients (40 atoms, 108 k-points, spin-polarised): 46 s on 16 vCPUs (Intel Xeon).", "r²SCAN+U single point (40 atoms, 108 k-points, spin-polarised): 26 s on 16 vCPUs (AMD EPYC).", "Together these used 19 vCPU-minutes."]}}